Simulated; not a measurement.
{"series": "Films of Al4Ca (space group I4/mmm) with diffuse faces", "what_changes": "the face and the current's direction", "about": "These values are gathered from the members' own records, and the series may have further members that aren't given here. A pair of members is compared in the methods that have both. The methods disagree on it if two put it in opposite orders, each by more than any stated margin, and it's otherwise too close to tell if one is within that margin. Signs are counted likewise. A percentage is null where the mean size is within the margin. Agreement between methods doesn't show that they're right.", "quantities": [{"quantity": "the resistivity at 10 nm and 295 K, in µΩ cm", "methods_and_checks": ["Plane-wave PAW DFT, on perfect crystals, each at its functional's own 0 K lattice. Each film or square line is a flawless single crystal at 295 K, with the bulk's bands, and with walls that are assumed to scatter every electron diffusely. Grain boundaries, liners, surface states and confinement are left out, so the narrowest widths only show that model's limit. It's solved in the relaxation-time approximation, in which each state takes the transport time of the nearest patch of the Fermi surface in the bulk's full Boltzmann solution for scattering by phonons. A mean is over 192 evenly spread orientations, as for long grains in series. This model passed its lab check on elemental metals' films. With diffuse faces the main method differed from 16 measured rises in resistivity of thin single-crystal films, of 6 elemental metals and nearly all from one laboratory, by 39% on average (12 too low), where our limit for passing is 50%, and gave about half of the one magnet's. It differed from 12 less certain values by a factor of 1.5 on average. An earlier study of this model missed a stricter limit on more films. Lines are unchecked. No compound has a firm check. The indices count a conventional cell whose a, b and c are 4.33, 4.33 and 11.19 Å."], "members": [{"member": "(001), with the current along [100]", "r²SCAN": 22.4, "PBEsol": 22.4, "RPBE": 23.2}, {"member": "(001), with the current at right angles to [100]", "r²SCAN": 22.4, "PBEsol": 22.4, "RPBE": 23.2}, {"member": "(100), with the current along [010]", "r²SCAN": 25.9, "PBEsol": 25.2, "RPBE": 26.8}, {"member": "(100), with the current at right angles to [010]", "r²SCAN": 72.5, "PBEsol": 56.9, "RPBE": 80.8}, {"member": "(110), with the current along [1-10]", "r²SCAN": 26.7, "PBEsol": 26.3, "RPBE": 27.8}, {"member": "(110), with the current at right angles to [1-10]", "r²SCAN": 72.3, "PBEsol": 55.7, "RPBE": 80.9}, {"member": "(101), with the current along [010]", "r²SCAN": 25.6, "PBEsol": 25.0, "RPBE": 26.5}, {"member": "(101), with the current at right angles to [010]", "r²SCAN": 64.9, "PBEsol": 51.6, "RPBE": 72.8}, {"member": "(111), with the current along [1-10]", "r²SCAN": 26.5, "PBEsol": 26.1, "RPBE": 27.5}, {"member": "(111), with the current at right angles to [1-10]", "r²SCAN": 68.7, "PBEsol": 54.0, "RPBE": 76.9}], "agreement": {"margin": 0.4, "all methods": {"on_each_member's_sign": {"agree": 10, "disagree": 0}, "on_each_pair's_order": {"agree": 41, "disagree": 0, "too_close_to_tell": 4}}, "PBEsol against r²SCAN": {"on_each_member's_sign": {"agree": 10, "disagree": 0}, "on_each_pair's_order": {"agree": 41, "disagree": 0, "too_close_to_tell": 4}, "mean_difference": -6.23, "mean_absolute_difference_as_percent_of_the_mean_size": 14.6, "mean_absolute_difference_in_changes_between_members_as_percent_of_their_mean_size": 32.6}, "RPBE against r²SCAN": {"on_each_member's_sign": {"agree": 10, "disagree": 0}, "on_each_pair's_order": {"agree": 41, "disagree": 0, "too_close_to_tell": 4}, "mean_difference": 3.85, "mean_absolute_difference_as_percent_of_the_mean_size": 9.0, "mean_absolute_difference_in_changes_between_members_as_percent_of_their_mean_size": 15.9}}}]}